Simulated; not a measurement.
{"formula": "Na2CrSbTe4", "space_group": "P2/m", "property": "orbital make-up of the electronic states", "method": {"name": "r²SCAN+rVV10, with Löwdin's projections of the states", "program": "our DFT code", "known_error": "In our tests on 61 crystals, our DFT code and VASP agreed within 0.05 eV on a centre and 1 point on a share nine times in ten, but another choice of orbitals often changes a share by 10 to 60% of itself, and typically moves a centre by 0.1 eV, or by 0.3 for an early metal's d and 0.7 for a metal's p."}, "notes": ["Our DFT code projects the states on free atoms' orbitals, made orthogonal by Löwdin's method, and our own script averages over energy, so counts and shares are approximate.", "A shell's centre is the mean energy of the middle 80% of its filled states, over all its element's atoms, and its marks are the means around their 10% and 90% points. Its count includes its share of the bonds, so a formally empty shell has one too.", "Energies are from the valence-band top, and states are counted down to −17 eV. A shell may have gaps between its marks, so its centre is a mean and needn't be a level. Weight in a distant band can pull a mark far out, and the centre too.", "The shares of the highest filled and the lowest empty state are means over any states that are degenerate with them. Those within 0.3 eV can differ, since a flatter band nearby can outweigh that state.", "The rest of the states lies in shells that aren't named, such as most elements' outer s, or in no orbital, as between the atoms. Most metals' empty p shells aren't projected on, so their neighbours' counts and shares take in part of that weight.", "These states are calculated without spin–orbit coupling, which would split Sb 5p and Te 5p, and could mix or swap the make-up of the band edges.", "The remaining notes are on the crystal's structure and ground state.", "r²SCAN+rVV10 can choose the wrong magnetic order, or give one to a crystal that really has none."], "caution": "The crystal's structure or ground state is in some doubt; see the notes after the results.", "structure": {"cell": {"a": 7.307, "b": 4.209, "c": 7.822, "beta": 107.98}, "sites": [["Na", "1a", 0, 0, 0], ["Na", "1e", 0.5, 0.5, 0], ["Cr", "1f", 0, 0.5, 0.5], ["Sb", "1g", 0.5, 0, 0.5], ["Te", "2m", 0.2149, 0, 0.71], ["Te", "2n", 0.2355, 0.5, 0.2759]], "relaxed_in": "r²SCAN+rVV10", "starting_structure": "a calculated one from the Alexandria database"}, "values": {"filled_shells": {"Cr 3d": {"electrons_per_atom": 4.8, "centre_eV": -2.39, "lower_mark_eV": -3.8, "upper_mark_eV": -1.5}, "Sb 5s": {"electrons_per_atom": 1.9, "centre_eV": -8.65, "lower_mark_eV": -12.5, "upper_mark_eV": -1.0}, "Sb 5p": {"electrons_per_atom": 2.6, "centre_eV": null, "lower_mark_eV": null, "upper_mark_eV": -2.0}, "Te 5s": {"electrons_per_atom": 1.8, "centre_eV": -11.12, "lower_mark_eV": -12.2, "upper_mark_eV": -8.5}, "Te 5p": {"electrons_per_atom": 4.7, "centre_eV": -2.59, "lower_mark_eV": -4.6, "upper_mark_eV": -0.9}}, "shares_within_0.3_eV_of_the_valence_band_top_percent": {"Te 5p": 71, "Sb 5s": 15, "Cr 3d": 8, "Sb 5p": 1, "Te 5s": 1, "the rest": 5}, "shares_within_0.3_eV_of_the_conduction_band_bottom_percent": {"Cr 3d": 46, "Te 5p": 34, "Te 5s": 6, "Sb 5s": 1, "Sb 5p": 1, "the rest": 11}, "shares_of_the_highest_filled_state_percent": {"Te 5p": 70, "Sb 5s": 16, "Cr 3d": 8, "Te 5s": 1, "the rest": 5}, "shares_of_the_lowest_empty_state_percent": {"Cr 3d": 58, "Te 5p": 18, "Te 5s": 11, "Sb 5p": 1, "the rest": 11}, "other_spins_edge_below_the_valence_band_top_eV": 0.11, "other_spins_edge_above_the_conduction_band_bottom_eV": 1.13, "top_and_bottom_have_opposite_spins": false}, "ground_state": {"method": "r²SCAN+rVV10", "program": "our DFT code", "energy_above_hull_meV_per_atom": 37, "magnetic_order": "ferromagnetic", "kind_of_order_is_decided_in_this_method": false}, "notes_on_the_results": {"notes": ["Part of Sb 5p lies far down, among the s bands, which pull its lower mark down to −10.0 eV, and can pull its centre too, which comes out at −4.29 eV, so neither is given as a value.", "The remaining notes are on the crystal's structure and ground state.", "The magnetic order is undecided, since the lowest states are too close to rank with confidence.", "The gap depends on the order: in r²SCAN+rVV10 and on the same k-points, another state, with opposed spins and no net moment, has a gap of 0.39 eV.", "Calculated moments can open a gap as narrow as this crystal's in one that is really a metal, as r²SCAN's do in TaSe₂, though a real gap may also be wider."]}, "run_times": {"this_property": ["Our DFT code, r²SCAN+rVV10 single point with density of states (8 atoms, 225 k-points, 832-point k-mesh for the density of states, spin-polarised): 33 s on 16 vCPUs (AMD EPYC)."]}}